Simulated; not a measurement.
{"formula": "LaSc5Ru6", "space_group": "Immm", "property": "plasma frequency and Fermi velocity", "method": {"name": "r²SCAN", "program": "The DFT code and BoltzTraP2 26.3.1", "known_error": "In our tests on 28 metals, its plasma frequencies missed the measured ones by 13% in the median and were mostly too high, most of all in the magnets Fe and FeSn, at 1.7 and 2.6 times the measured."}, "notes": ["BoltzTraP2 interpolated the bands from 9786 irreducible k-points. The sums over the Fermi surface are at 300 K, without spin–orbit coupling. The plasma frequency is Drude's, unscreened. All electrons are taken to have one mean free path λ, which isn't calculated. Correlations that make electrons heavier are left out."], "structure": {"cell": {"a": 4.574, "b": 6.486, "c": 13.773}, "sites": [["La", "2a", 0, 0, 0], ["Sc", "2d", 0.5, 0, 0.5], ["Sc", "4i", 0, 0, 0.3344], ["Sc", "4j", 0.5, 0, 0.1748], ["Ru", "4h", 0, 0.248, 0.5], ["Ru", "8l", 0, 0.2516, 0.1678]], "relaxed_in": "r²SCAN", "starting_structure": "a calculated one from the Alexandria database"}, "values": {"plasma_frequency_eV": 4.24, "rms_fermi_velocity_1e5_m_per_s": 4.85, "resistivity_times_mean_free_path_1e-16_ohm_m2": 14.0, "lowest_plasma_frequency_eV": 3.35, "highest_plasma_frequency_eV": 5.13, "resistivity_times_mean_free_path_along_best_axis_1e-16_ohm_m2": 10.1, "resistivity_times_mean_free_path_along_worst_axis_1e-16_ohm_m2": 21.5}, "ground_state": {"method": "r²SCAN", "program": "dft", "energy_above_hull_meV_per_atom": 38, "magnetic_order": "none"}, "notes_on_the_results": {"notes": ["The plasma frequency is 5.13 eV along b, 4.06 along a and 3.35 along c, with a root mean square of 4.24. On their own k-mesh, these sums have 0.50 states per eV and atom at the Fermi level.", "The resistivity times λ is 10.1 × 10⁻¹⁶ Ω m² along b, 14.6 along a and 21.5 along c, with a harmonic mean of 14.0."]}, "run_times": {"this_property": ["r²SCAN single point with band energies, 22 runs (12 atoms, 240 k-points): from 9 s (bands at 66 k-points) to 63 s (bands at 1,102 k-points) on 16 vCPUs, summing to 12 min.", "BoltzTraP2, band interpolation and Boltzmann transport, 4 runs (12 atoms, 9 bands): from 5 s (66 irreducible k-points) to 10 s (1,178 irreducible k-points) on 4 vCPUs (AMD EPYC), summing to 26 s.", "BoltzTraP2, band interpolation and Boltzmann transport, 2 runs (12 atoms, 9 bands): 50 s (3,306 irreducible k-points) and 6.2 min (9,786 irreducible k-points) on 32 vCPUs (AMD EPYC).", "Together these used 6.8 vCPU-hours."]}}